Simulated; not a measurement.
{"material": "amorphous SiO₂/largely crystalline HfO₂ with an oxide layer of 75% Nb and 25% Te", "family": "dipole layers between amorphous silica and largely crystalline hafnia", "design": {"dopant": "Te", "codopant": "Nb", "share": 75}, "added_cations_1e14_per_cm2": {"Nb": 5.44, "Te": 1.81}, "method": "Learned potentials made this structure. NEP89 quenched the two films, and PET-MAD relaxed them, and then, with every mass set to 25 u, melted the middle of the stack at 5000 K, held it at 3200 K for 4.5 ps, cooled it to 1400 K in 9 ps and then to 100 K, and relaxed it. r²SCAN at 500 eV (PAW, Γ point, dipole correction) then relaxed it for up to 12 steps, towards 0.12 eV/Å. Atoms tagged 0 stayed where the potentials put them, and those tagged 2 moved as one body. The undoped stacks' and crystalline oxides' values were calculated beforehand in the DFT code, with the same PAW files. A threshold shift is the vacuum step of a blank, which is the same stack with a layer of HfO₂, less this stack's.", "check_against_measurements": "This method missed its check: for six elements, differences between mean shifts were 0.32 V off, where 0.25 was allowed and predicting no change gives 0.44. That supports a large change's direction, and not its size. The other quantities are unchecked. No measured shift was compared for Nb. No measured shift was compared for Te.", "limits": "There is no silicon channel, gate metal or fixed charge, and the layer was put at the interface by hand. The potentials have no explicit long-range electrostatics. PET-MAD's energies favour large dipoles more than r²SCAN's do, so it probably exaggerates differences between layers. The slab's free faces can set its gap. The melt's height is fixed by an assumed volume for each oxide, which the added thickness mostly repeats.", "note": "This is one small glass. Its step scatters from glass to glass by 0.6 to 1.2 V, depending on the layer, so only the mean of many is a prediction. A state's shares are as the DFT code divides it among the atoms, and another division would give other shares.", "zero_of_the_shifts": "The blank only adds HfO₂ to HfO₂, which should shift nothing, yet its vacuum step lies 0.26 ± 0.05 V from that of the stack with no layer, for an unknown cause. So the zero of these shifts is unsure by about that much, and those from the blank were mostly more negative than the measured ones.", "threshold_shift_of_all_cells_V": {"mean": -0.487, "standard_error": 0.064, "cells": 126, "mean_from_the_stack_with_no_layer": -0.21}, "r2SCAN": {"vacuum_step_hafnia_less_silica_eV": -1.132, "slab_gap_eV": 3.264, "highest_filled_state_shares": {"O": 0.89, "Si": 0.0, "Hf": 0.08, "Nb": 0.02, "Te": 0.01}, "lowest_empty_state_shares": {"O": 0.33, "Si": 0.0, "Hf": 0.04, "Nb": 0.63, "Te": 0.0}, "threshold_shift_V": 0.134, "largest_force_left_eV_per_angstrom": 0.047, "dopants": {"Nb": {"effective_coordination_number": 4.71, "oxygen_bond_angstrom": 1.923, "share_of_its_oxygens_on_Si": 0.12, "share_of_its_oxygens_on_Hf": 0.64}, "Te": {"effective_coordination_number": 3.23, "oxygen_bond_angstrom": 1.906, "share_of_its_oxygens_on_Si": 0.43, "share_of_its_oxygens_on_Hf": 0.43}}, "Si_O_Si_bridges": 44, "oxygens_on_one_Si": 8, "O_O_bonds": 0}, "structure_from_the_learned_potentials": {"cell_angstrom": [10.5, 10.5, 30.0], "elements": "O O Si Si Si Si O Si O O O Si O O O O O O O O Si Si Si Si O O O O O O O Si O O O O O O Si O Si O O O Si Si Si Si O O Si Si Si O O O Si O O O O O O Si Si Si O O O O O O Hf O O O Hf O Hf O O Hf Hf O Hf O O O O Hf O Hf Hf O O O O O O O O O O O O O O O O Hf O O Hf Hf O Hf O O O O Hf Hf Hf O Hf Hf Hf Hf O O O O O O Hf O O O O Hf Hf O O Hf Nb O O Nb Te O O O O Nb O O Nb O O Nb O O Nb O O O Te O O O O", "tags": "010000111110011101010010010000100010011011011011111011111011000100110000112111222221222122211122112221212111111212222112121212211211222112112121111111111111111111111111111", "positions_angstrom": [[1.488, 1.186, 7.008], [3.705, 1.457, 10.06], [5.208, 3.607, 6.352], [2.001, 6.512, 8.573], [0.108, 1.765, 7.703], [2.524, 10.424, 6.782], [9.264, 4.237, 9.297], [7.133, 1.983, 13.843], [2.427, 5.364, 11.67], [2.618, 2.84, 11.951], [7.155, 3.326, 12.932], [10.142, 4.735, 8.002], [2.964, 9.984, 8.301], [9.45, 10.225, 11.433], [5.618, 8.227, 9.271], [7.404, 0.768, 12.802], [0.076, 7.246, 5.209], [0.132, 0.682, 13.579], [6.92, 10.474, 6.221], [3.608, 0.673, 12.789], [5.449, 0.636, 6.555], [6.545, 5.991, 6.494], [4.019, 5.591, 11.421], [3.738, 6.014, 6.217], [5.057, 3.62, 7.969], [6.518, 3.982, 10.252], [7.717, 6.801, 5.738], [5.443, 2.107, 5.875], [2.614, 6.814, 5.384], [1.752, 9.341, 5.85], [2.701, 7.441, 9.735], [5.653, 4.68, 9.032], [9.348, 0.839, 7.193], [1.266, 7.563, 7.577], [7.773, 7.941, 10.701], [9.539, 5.99, 7.182], [3.376, 6.123, 7.802], [4.099, 9.621, 10.467], [7.82, 7.212, 12.149], [9.103, 8.836, 6.323], [2.882, 1.339, 11.465], [0.156, 1.937, 9.312], [10.342, 3.314, 7.222], [8.579, 2.112, 10.828], [6.513, 4.353, 11.861], [9.23, 7.217, 6.138], [1.593, 4.046, 12.185], [8.1, 0.642, 11.352], [4.38, 5.238, 9.873], [9.42, 7.037, 12.522], [9.8, 3.001, 10.234], [4.172, 0.146, 9.18], [4.196, 8.035, 10.175], [7.365, 5.697, 11.968], [1.007, 8.868, 12.516], [1.485, 0.548, 11.272], [0.37, 10.374, 12.215], [7.96, 9.428, 8.418], [0.226, 3.684, 11.378], [6.956, 10.398, 10.475], [6.523, 4.466, 5.926], [3.907, 4.44, 5.789], [3.986, 0.092, 6.035], [7.049, 8.967, 9.681], [1.427, 7.761, 5.96], [8.323, 10.082, 6.991], [4.973, 4.642, 12.321], [4.486, 7.16, 11.502], [5.176, 6.732, 6.027], [1.083, 5.178, 8.613], [6.45, 5.825, 8.145], [5.37, 0.556, 8.174], [7.154, 7.647, 20.814], [6.469, 6.06, 15.704], [7.5, 4.3, 22.969], [3.457, 0.557, 18.822], [3.915, 1.483, 20.637], [7.622, 9.496, 20.206], [7.5, 8.081, 24.348], [0.505, 6.834, 22.767], [4.0, 4.305, 22.979], [5.751, 5.416, 23.252], [3.998, 8.083, 24.354], [7.19, 8.338, 16.455], [5.75, 0.172, 23.261], [0.5, 4.304, 22.978], [9.25, 1.535, 24.741], [3.534, 8.336, 18.798], [2.249, 1.539, 24.748], [4.0, 2.835, 24.372], [5.75, 1.537, 24.738], [7.68, 9.574, 18.174], [7.631, 1.168, 20.522], [2.362, 5.628, 21.108], [2.25, 9.232, 24.785], [2.25, 3.984, 24.791], [5.336, 8.135, 20.954], [0.617, 1.304, 19.373], [9.246, 3.98, 24.79], [0.503, 9.558, 22.968], [3.992, 1.586, 22.785], [6.563, 2.907, 20.122], [2.248, 6.789, 24.732], [4.426, 7.993, 16.53], [7.498, 1.582, 22.783], [9.042, 5.818, 21.045], [2.798, 5.185, 16.028], [5.696, 0.596, 21.135], [4.23, 3.026, 19.507], [0.454, 6.376, 20.436], [6.243, 5.57, 20.978], [3.988, 6.834, 22.768], [0.691, 9.802, 20.305], [0.502, 8.082, 24.353], [5.752, 9.228, 24.78], [2.25, 0.178, 23.266], [7.5, 9.554, 22.962], [1.774, 8.084, 20.79], [7.68, 4.958, 18.391], [3.998, 9.559, 22.969], [9.617, 0.345, 15.271], [0.5, 2.835, 24.373], [2.678, 4.161, 19.471], [9.251, 6.785, 24.72], [1.736, 1.154, 17.714], [9.25, 5.415, 23.252], [2.25, 5.422, 23.257], [3.611, 7.249, 20.557], [8.044, 0.958, 18.624], [5.753, 3.981, 24.791], [7.193, 7.469, 18.79], [2.269, 0.201, 21.191], [5.748, 6.788, 24.719], [0.502, 1.587, 22.786], [7.5, 2.833, 24.369], [0.553, 4.348, 19.88], [9.555, 0.372, 21.171], [9.249, 9.225, 24.778], [5.642, 1.927, 14.518], [3.009, 6.728, 17.261], [9.252, 0.172, 23.262], [2.942, 2.476, 15.016], [7.498, 6.828, 22.765], [0.323, 2.546, 20.877], [0.181, 8.091, 17.576], [5.063, 9.756, 14.676], [1.253, 6.559, 18.464], [7.576, 6.545, 17.105], [1.653, 3.733, 15.594], [3.151, 0.18, 16.275], [2.316, 2.866, 21.05], [0.444, 1.321, 16.255], [1.241, 4.345, 13.731], [5.696, 7.782, 14.806], [5.84, 10.233, 17.729], [8.213, 1.726, 15.01], [4.151, 9.668, 17.625], [10.003, 8.1, 19.54], [1.531, 7.894, 16.314], [4.121, 0.848, 14.576], [2.116, 3.126, 17.734], [1.225, 9.621, 18.326], [7.548, 4.405, 20.181], [9.424, 6.73, 16.802], [6.999, 7.918, 13.343], [4.369, 6.965, 14.101], [0.233, 7.631, 13.736], [8.879, 3.026, 20.822], [3.79, 5.842, 18.95], [9.428, 9.553, 17.06], [9.66, 8.861, 14.588]]}, "structure_after_r2SCAN": {"cell_angstrom": [10.5, 10.5, 30.0], "elements": "O O Si Si Si Si O Si O O O Si O O O O O O O O Si Si Si Si O O O O O O O Si O O O O O O Si O Si O O O Si Si Si Si O O Si Si Si O O O Si O O O O O O Si Si Si O O O O O O Hf O O O Hf O Hf O O Hf Hf O Hf O O O O Hf O Hf Hf O O O O O O O O O O O O O O O O Hf O O Hf Hf O Hf O O O O Hf Hf Hf O Hf Hf Hf Hf O O O O O O Hf O O O O Hf Hf O O Hf Nb O O Nb Te O O O O Nb O O Nb O O Nb O O Nb O O O Te O O O O", "tags": "010000111110011101010010010000100010011011011011111011111011000100110000112111222221222122211122112221212111111212222112121212211211222112112121111111111111111111111111111", "positions_angstrom": [[1.488, 1.186, 7.008], [3.757, 1.482, 10.034], [5.208, 3.607, 6.352], [2.001, 6.512, 8.573], [0.108, 1.765, 7.703], [2.524, 10.424, 6.782], [9.265, 4.244, 9.295], [7.224, 2.02, 13.825], [2.45, 5.401, 11.664], [2.64, 2.888, 11.888], [7.221, 3.342, 12.892], [10.142, 4.735, 8.002], [2.964, 9.984, 8.301], [9.509, 10.231, 11.385], [5.633, 8.231, 9.275], [7.497, 0.777, 12.814], [0.076, 7.246, 5.209], [0.228, 0.727, 13.493], [6.92, 10.474, 6.221], [3.672, 0.749, 12.744], [5.449, 0.636, 6.555], [6.545, 5.991, 6.494], [4.046, 5.602, 11.422], [3.738, 6.014, 6.217], [5.057, 3.62, 7.969], [6.535, 3.993, 10.241], [7.717, 6.801, 5.738], [5.443, 2.107, 5.875], [2.614, 6.814, 5.384], [1.752, 9.341, 5.85], [2.714, 7.449, 9.723], [5.653, 4.68, 9.032], [9.348, 0.839, 7.193], [1.266, 7.563, 7.577], [7.833, 7.923, 10.658], [9.539, 5.99, 7.182], [3.376, 6.123, 7.802], [4.112, 9.628, 10.467], [7.899, 7.219, 12.115], [9.103, 8.836, 6.323], [2.922, 1.385, 11.429], [0.169, 1.95, 9.307], [10.342, 3.314, 7.222], [8.598, 2.113, 10.814], [6.559, 4.378, 11.846], [9.23, 7.217, 6.138], [1.611, 4.08, 12.159], [8.152, 0.636, 11.345], [4.384, 5.23, 9.874], [9.498, 7.066, 12.494], [9.813, 3.013, 10.228], [4.172, 0.146, 9.18], [4.206, 8.043, 10.169], [7.442, 5.701, 11.951], [1.079, 8.888, 12.437], [1.548, 0.571, 11.194], [0.442, 10.392, 12.142], [7.96, 9.428, 8.418], [0.239, 3.71, 11.363], [6.986, 10.382, 10.503], [6.523, 4.466, 5.926], [3.907, 4.44, 5.789], [3.986, 0.092, 6.035], [7.067, 8.962, 9.686], [1.427, 7.761, 5.96], [8.323, 10.082, 6.991], [5.025, 4.678, 12.323], [4.507, 7.168, 11.488], [5.176, 6.732, 6.027], [1.083, 5.178, 8.613], [6.45, 5.825, 8.145], [5.37, 0.556, 8.174], [7.225, 7.814, 20.734], [6.549, 6.168, 15.648], [7.561, 4.477, 22.895], [3.549, 0.682, 18.744], [3.974, 1.626, 20.564], [7.688, 9.659, 20.134], [7.562, 8.258, 24.274], [0.567, 7.011, 22.693], [4.062, 4.483, 22.905], [5.812, 5.594, 23.178], [4.06, 8.261, 24.28], [7.28, 8.454, 16.382], [5.812, 0.35, 23.187], [0.562, 4.482, 22.904], [9.311, 1.712, 24.667], [3.594, 8.467, 18.726], [2.311, 1.717, 24.674], [4.061, 3.013, 24.298], [5.812, 1.714, 24.664], [7.769, 9.713, 18.098], [7.696, 1.319, 20.435], [2.435, 5.78, 21.034], [2.312, 9.409, 24.711], [2.312, 4.162, 24.717], [5.407, 8.286, 20.875], [0.682, 1.454, 19.294], [9.308, 4.157, 24.716], [0.564, 9.736, 22.894], [4.054, 1.764, 22.711], [6.643, 3.063, 20.005], [2.31, 6.967, 24.658], [4.555, 8.082, 16.505], [7.56, 1.759, 22.709], [9.11, 5.979, 20.971], [2.834, 5.3, 15.96], [5.76, 0.767, 21.056], [4.302, 3.157, 19.426], [0.525, 6.522, 20.361], [6.301, 5.721, 20.908], [4.05, 7.012, 22.694], [0.747, 9.947, 20.241], [0.564, 8.259, 24.279], [5.814, 9.405, 24.706], [2.312, 0.355, 23.192], [7.562, 9.732, 22.888], [1.842, 8.235, 20.718], [7.774, 5.116, 18.332], [4.06, 9.736, 22.894], [9.736, 0.423, 15.201], [0.562, 3.012, 24.299], [2.758, 4.3, 19.406], [9.313, 6.962, 24.646], [1.821, 1.266, 17.667], [9.312, 5.593, 23.178], [2.311, 5.599, 23.183], [3.679, 7.398, 20.481], [8.119, 1.099, 18.54], [5.815, 4.159, 24.717], [7.257, 7.623, 18.712], [2.319, 0.362, 21.114], [5.81, 6.965, 24.645], [0.563, 1.764, 22.712], [7.562, 3.01, 24.295], [0.626, 4.501, 19.804], [9.621, 0.534, 21.099], [9.31, 9.402, 24.704], [5.737, 1.976, 14.502], [3.102, 6.845, 17.182], [9.313, 0.349, 23.187], [3.043, 2.594, 14.973], [7.56, 7.006, 22.69], [0.388, 2.701, 20.8], [0.278, 8.215, 17.504], [5.123, 9.842, 14.631], [1.338, 6.707, 18.397], [7.659, 6.662, 17.046], [1.728, 3.812, 15.569], [3.221, 0.267, 16.207], [2.383, 3.018, 20.976], [0.584, 1.394, 16.152], [1.265, 4.373, 13.702], [5.775, 7.875, 14.76], [5.928, 10.36, 17.647], [8.325, 1.804, 14.979], [4.242, 9.785, 17.553], [10.068, 8.249, 19.466], [1.644, 8.042, 16.252], [4.191, 0.939, 14.532], [2.199, 3.241, 17.661], [1.304, 9.76, 18.273], [7.616, 4.56, 20.118], [9.512, 6.876, 16.758], [7.077, 7.958, 13.284], [4.426, 7.073, 14.082], [0.325, 7.674, 13.673], [8.943, 3.179, 20.763], [3.865, 5.973, 18.874], [9.523, 9.686, 16.986], [9.795, 8.921, 14.532]]}, "run_times": ["melt and quench of 2 cells with the learned potential PET-MAD, 64 runs (171 atoms): 3,088 to 7,959 s each on 4 vCPUs (AMD EPYC, Intel Xeon).", "r²SCAN relaxation, 128 runs (171 atoms): 127 to 1,144 s each on 16 vCPUs (AMD EPYC, Intel Xeon).", "HSE06 single point, 4 runs (171 atoms): 452 to 833 s each on 16 vCPUs (AMD EPYC, Intel Xeon)."]}